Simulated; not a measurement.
{"formula": "SrWO4", "space_group": "I4_1/a", "property": "the optical frequencies, with the atoms that move in each", "method": {"name": "lattice dynamics at Γ, starting from the crystal as relaxed in revPBE+D3", "program": "our DFT code", "run_in": "revPBE+D3", "as_run": ["Our DFT code calculated the vibrations at Γ by perturbation theory in revPBE+D3, for the relaxed crystal."], "in_general": "The harmonic frequencies at the zone centre of the primitive cell are calculated in the ground state's own method and magnetic order, for a metal or an insulator. They leave out the longitudinal shift, anharmonicity and the rest of the zone, so they can't show that a crystal is stable. Against 15 or more crystals' measurements, r²SCAN's and HSE06's highest frequency was typically 2 or 3% off, more if soft. Our DFT code gives the force constants, or VASP the forces on displaced atoms, from which our own scripts take them. The scripts impose the crystal's symmetry and the acoustic sum rule, and find the modes."}, "notes": ["Our DFT code calculated the vibrations at Γ by perturbation theory in revPBE+D3, for the relaxed crystal."], "values": {"lowest_optical_vibration_at_Γ_in_cm⁻¹": 75, "highest_vibration_at_Γ_without_the_longitudinal_shift_in_cm⁻¹": 905}, "structure": {"origin_choice": 2, "cell": {"a": 5.455, "c": 12.045}, "sites": [["Sr", "4a", 0, 0.25, 0.125], ["W", "4b", 0, 0.25, 0.625], ["O", "16f", 0.1393, 0.013, 0.7073]], "relaxed_in": "revPBE+D3", "starting_structure": "a calculated one from the Materials Project"}, "notes_on_the_results": {"notes": ["Optical vibrations at Γ in cm⁻¹, each with the element that has the largest share of its kinetic energy: 75 (79% W), 98 (×2, 64% W), 126 (×2, 79% Sr), 127 (×2, 63% O), 132 (71% Sr), 145 (×2, 40% Sr), 154 (93% Sr), 186 (100% O), 228 (×2, 92% O), 238 (100% O), 245 (90% O), 294 (×2, 90% O), 323 (99% O), 323 (100% O), 362 (97% O), 368 (×2, 95% O), 397 (98% O), 399 (100% O), 780 (90% O), 782 (×2, 88% O), 787 (×2, 88% O), 820 (88% O), 905 (100% O), 905 (100% O). In a polar crystal these are the transverse frequencies.", "Each element's frequency in cm⁻¹, if one of its atoms moved in every primitive cell, all in step, with the other atoms held, as a root mean square over sites and directions: Sr 129, W 295 and O 512. The root mean square of all the frequencies at Γ, with the three acoustic ones as zero, is 438 cm⁻¹."]}, "run_times": {"this_calculation": ["Our DFT code, revPBE+D3 DFPT Γ-point phonons with their ground state (12 atoms, 75 k-points): 13 s on 16 vCPUs (Intel Xeon)."]}}